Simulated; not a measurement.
{"formula": "YCoGe2", "space_group": "Immm", "property": "orbital make-up of the electronic states", "method": {"name": "r²SCAN, with Löwdin's projections of the states", "program": "our DFT code", "known_error": "In our tests on 61 crystals, our DFT code and VASP agreed within 0.05 eV on a centre and 1 point on a share nine times in ten, but another choice of orbitals often changes a share by 10 to 60% of itself, and typically moves a centre by 0.1 eV, or by 0.3 for an early metal's d and 0.7 for a metal's p."}, "notes": ["Our DFT code projects the states on free atoms' orbitals, made orthogonal by Löwdin's method, and our own script averages over energy, so counts and shares are approximate.", "A shell's centre is the mean energy of the middle 80% of its filled states, over all its element's atoms, and its marks are the means around their 10% and 90% points. Its count includes its share of the bonds, so a formally empty shell has one too.", "Energies are from the Fermi level, and states are counted down to −12 eV, or −17 for Y 4d, Ge 4s and Ge 4p. A shell may have gaps between its marks, so its centre is a mean and needn't be a level. Weight in a distant band can pull a mark far out, and the centre too.", "Densities of states are of both spins, and are converged to about 5%, except beside narrow peaks and in dips. Those at the Fermi level are averaged over about 0.1 eV, so beside a steep edge they take in its tail.", "The rest of the states lies in shells that aren't named, such as most elements' outer s, or in no orbital, as between the atoms. Most metals' empty p shells aren't projected on, so their neighbours' counts and shares take in part of that weight.", "The d shell of Y is wide enough to take in part of the neighbours' states, so its weight in the filled states and at the Fermi level can be too high.", "The remaining notes are on the crystal's structure and ground state.", "r²SCAN puts the magnetic metals Cr, Fe and Co too low in energy beside many of their compounds, so one that has been made can seem unstable, most of all where that element is among its competing phases."], "structure": {"cell": {"a": 4.146, "b": 8.587, "c": 15.566}, "sites": [["Y", "4g", 0, 0.2383, 0], ["Y", "4i", 0, 0, 0.2082], ["Co", "8l", 0, 0.2484, 0.3532], ["Ge", "4i", 0, 0, 0.4163], ["Ge", "4j", 0.5, 0, 0.0794], ["Ge", "8l", 0, 0.3392, 0.196]], "relaxed_in": "r²SCAN", "starting_structure": "a calculated one from the Open Quantum Materials Database"}, "values": {"filled_shells": {"Y 4d": {"electrons_per_atom": 2.2, "centre_eV": -2.79, "lower_mark_eV": -8.6, "upper_mark_eV": -0.5}, "Co 3d": {"electrons_per_atom": 8.0, "centre_eV": -1.52, "lower_mark_eV": -3.2, "upper_mark_eV": -0.6}, "Ge 4s": {"electrons_per_atom": 1.4, "centre_eV": -8.74, "lower_mark_eV": -10.9, "upper_mark_eV": -4.3}, "Ge 4p": {"electrons_per_atom": 2.8, "centre_eV": -3.12, "lower_mark_eV": -6.8, "upper_mark_eV": -0.9}}, "states_at_the_fermi_level_per_eV_per_atom": 0.34, "mean_states_per_eV_per_atom_in_ranges_from_the_fermi_level": {"−1.5 to 0 eV": 1.14, "−0.3 to 0 eV": 0.51, "0 to 0.3 eV": 0.35, "0 to 1.5 eV": 0.33}, "shares_at_the_fermi_level_percent": {"Co 3d": 46, "Y 4d": 24, "Ge 4p": 23, "Ge 4s": 3, "the rest": 5}, "states_at_the_fermi_level_per_eV_per_atom_of_its_element": {"Y 4d": 0.32, "Co 3d": 0.62, "Ge 4s": 0.021, "Ge 4p": 0.15}}, "ground_state": {"method": "r²SCAN", "program": "our DFT code", "energy_above_hull_meV_per_atom": 16, "magnetic_order": "none"}, "notes_on_the_results": {"notes": ["Within 1.5 eV of the Fermi level the density of states, per eV and atom and averaged over about 0.1 eV, is highest (1.98) at −1.20 eV. It stays above half of that from −1.53 to −0.63 eV, which reaches beyond those 1.5 eV. Within 1.5 eV of the Fermi level it is lowest (0.28) at +1.10 eV.", "The remaining notes are on the crystal's structure and ground state.", "Another structure of this formula, one from the Materials Project in space group Cmcm, lies 8 meV per atom below the crystal."]}, "run_times": {"this_property": ["Our DFT code, r²SCAN single point with density of states (16 atoms, 9×9×9 k-mesh, 16×16×16 k-mesh for the density of states): 1.8 min on 16 vCPUs (AMD EPYC)."]}}